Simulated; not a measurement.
{"formula": "Cs3Re2OF10", "space_group": "I4/mmm", "property": "band gap", "method": {"name": "HSE06, without phonons or spin–orbit coupling", "program": "dft", "known_error": "In our one test on a magnet of a 4d or 5d metal HSE06's gap was about 2 eV wider than the measured one, and in 44 magnetic insulators of 3d metals it missed by 0.7 eV on average."}, "notes": ["Whether the gap is direct is judged in the zone of the magnetic cell, which is twice as large as the crystal's primitive cell and folds its bands.", "Spin–orbit coupling, which is left out, may change this gap.", "The remaining notes are on the crystal's structure and ground state.", "The magnetic orders were compared without spin–orbit coupling, which is strong on Re, and can change which is lowest.", "r²SCAN can choose the wrong magnetic order, or give one to a crystal that really has none."], "caution": "The crystal's structure or ground state is in some doubt; see the notes after the results.", "structure": {"cell": {"a": 6.274, "c": 16.851}, "sites": [["Cs", "2a", 0, 0, 0], ["Cs", "4d", 0, 0.5, 0.25], ["Re", "4e", 0, 0, 0.3912], ["O", "2b", 0, 0, 0.5], ["F", "4e", 0, 0, 0.2745], ["F", "16m", 0.2191, 0.2191, 0.3836]], "relaxed_in": "r²SCAN", "starting_structure": "a guess, made by putting other elements into another crystal's structure, and relaxing or resizing it with learned potentials"}, "values": {"band_gap_eV": 1.8, "gap_type": "direct", "least_direct_gap_eV": 1.8, "band_gap_with_spin_orbit_eV": null}, "ground_state": {"method": "r²SCAN", "program": "dft", "energy_above_hull_meV_per_atom": 3, "band_gap_eV": 0.59, "band_gap_with_spin_orbit_eV": 0.56, "magnetic_order": "antiferromagnetic", "kind_of_order_is_decided_in_this_method": false}, "notes_on_the_results": {"notes": ["HSE06 with spin–orbit coupling isn't set up here for magnets. The change that the coupling makes in r²SCAN would leave a gap of 1.77 eV, but what it does to this partly filled shell there needn't hold in HSE06.", "The remaining notes are on the crystal's structure and ground state.", "The magnetic order is undecided, since the lowest states are too close to rank with confidence.", "A distortion to a lower symmetry shifts atoms by up to 0.05 Å, which is averaged out in the structure that is given."]}, "run_times": {"this_property": ["HSE06 single point with band energies (32 atoms, 3×3×3 k-mesh, bands at 5 k-points, spin-polarised): 80 s on 32 vCPUs (Intel Xeon)."]}}